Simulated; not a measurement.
{"formula": "Ba11P10", "space_group": "I4/mmm", "property": "relaxed structure and formation energy", "method": {"name": "r²SCAN+rVV10", "program": "dft"}, "notes": ["A learned potential took the relaxation's first steps, and DFT finished it. No distortion of lower symmetry was looked for, except any that an order of spins or orbitals brings, so the crystal may be unstable against one.", "The hull is built from a list of measured and predicted phases of these elements, in the same method. Most of those were relaxed by a learned potential and then loosely by DFT, which in a few left the potential's cell as it was.", "The states at the Fermi level are averaged over about 0.1 eV.", "A label such as Ba1 counts that element's sites, in the structure's order.", "The formation energy is relative to bcc Ba and black P (measured enthalpies usually start from red P or else from white P, which lies higher)."], "values": {"formation_energy_eV_per_atom": -1.203, "energy_above_hull_meV_per_atom": 62, "cohesive_energy_eV_per_atom": 4.06, "band_gap_eV": 0.0, "states_at_fermi_level_per_eV_per_atom": 0.35, "unenhanced_sommerfeld_coefficient_mJ_per_K2_per_mol_of_atoms": 0.84, "density_g_per_cm3": 4.67, "volume_Å3_per_atom": 30.8, "magnetic_order": "none", "dimensions_of_bonding": 3, "is_polar": false, "nearest_neighbours_Å": {"P–P": 2.27, "Ba–P": 3.05}, "neighbours": {"Ba1": "9 P (4 at 3.31, 4 at 3.73 and 1 at 3.94 Å)", "Ba2": "7 P (2 at 3.05, 2 at 3.50 and 3 at 4.06 to 4.09 Å, the nearest two 170° apart) and 6 Ba (2 at 3.92 and 4 at 4.05 Å) [distorted BaP₇ pentagonal bipyramid]", "Ba3 and Ba4": "7 P at 3.15 to 3.58 Å", "P1": "8 Ba (4 at 3.15 and 4 at 3.39 Å)", "P2": "9 Ba (4 at 3.30, 4 at 3.50 and 1 at 3.94 Å)", "P3": "2 P at 2.31 Å (90° apart) and 7 Ba (2 at 3.31, 4 at 3.48 and 1 at 4.09 Å)", "P4": "8 Ba (2 at 3.05, 4 at 3.30 and 2 at 3.58 Å)", "P5": "1 P at 2.27 Å and 8 Ba at 3.34 to 4.06 Å"}, "shortest_distances_of_other_pairs_Å": {"Ba–Ba": 3.68}, "lowest_mixture_of_other_formulas": [{"formula": "Ba5P4", "space_group": "Cmce", "share_of_atoms": 0.75, "formation_energy_eV_per_atom": -1.291, "structure_is_from": "the Materials Project"}, {"formula": "Ba3P4", "space_group": "Fdd2", "share_of_atoms": 0.25, "formation_energy_eV_per_atom": -1.186, "structure_is_from": "the Materials Project"}], "energy_above_that_mixture_meV_per_atom": 62}, "structure": {"cell": {"a": 12.021, "c": 17.903}, "sites": [["Ba", "4e", 0, 0, 0.3391], ["Ba", "8h", 0.1629, 0.1629, 0], ["Ba", "16n", 0, 0.255, 0.1879], ["Ba", "16n", 0, 0.3223, 0.3972], ["P", "4d", 0, 0.5, 0.25], ["P", "4e", 0, 0, 0.1191], ["P", "8h", 0.4038, 0.4038, 0], ["P", "8i", 0.3573, 0, 0], ["P", "16m", 0.2162, 0.2162, 0.3047]], "relaxed_in": "r²SCAN+rVV10", "before_relaxation": {"source": "a guess, made by putting other elements into another crystal's structure, and relaxing or resizing it with learned potentials", "space_group": "I4/mmm", "cell": {"a": 12.098, "c": 18.03}, "sites": [["Ba", "4e", 0, 0, 0.3376], ["Ba", "8h", 0.1645, 0.1645, 0], ["Ba", "16n", 0, 0.2545, 0.1877], ["Ba", "16n", 0, 0.3254, 0.3952], ["P", "4d", 0, 0.5, 0.25], ["P", "4e", 0, 0, 0.1219], ["P", "8h", 0.4055, 0.4055, 0], ["P", "8i", 0.3565, 0, 0], ["P", "16m", 0.2157, 0.2157, 0.3039]]}}, "notes_on_the_results": {"notes": ["Its formula gives only the ratio of its atoms. Judged by their distances, some form P4 groups.", "Through its 7 to 9 P, each Ba shares faces with 8 to 10 Ba, edges with 2 to 8 Ba, and corners with 12 to 16 Ba.", "Another structure of this formula, one built by analogy with a form of Ba₁₁Sb₁₀, in space group Immm, lies 45 meV per atom below the crystal. That structure has a formation energy of −1.248 eV per atom and 30.9 Å³ per atom, and is listed with 42 atoms in its primitive cell. On its own mesh of k-points, that structure's gap is 0.9 eV in r²SCAN+rVV10 (a full calculation, which looks between those k-points, may find it up to 1 eV narrower, or closed).", "The relaxed crystal is itself among the listed phases, one built by analogy with a form of Ba₁₁Bi₁₀.", "No lower state came from starting with parallel or opposed spins.", "Its Fermi level lies about 0.2 eV below a gap of about 0.5 eV, with 4 holes between them for every 42 atoms."], "on_the_method": {"known_error": "On compounds with a large volume per atom in our tests, it missed measured formation enthalpies by 0.06 eV per atom and volumes by 1.7% on average. Its competing phases and elements may have used any of our builds. Put on one zero, their energies agreed within 0.13 meV per atom in nine of ten, but about one magnetic run in fifty ended in another state."}}, "run_times": {"relaxation_and_ground_state": ["The learned potential PET-MAD, first guess at the structure, which DFT may not use (42 atoms): 13 s on 4 vCPUs (AMD EPYC).", "r²SCAN+rVV10 single point, 11 runs: from 13 s (42 atoms, 3×3×3 k-mesh, light settings) to 2.2 min (42 atoms, 3×3×3 k-mesh, spin-polarised, light settings) on 16 vCPUs (Intel Xeon), summing to 10 min.", "r²SCAN+rVV10 relaxation (42 atoms, 3×3×3 k-mesh, 7 steps): 52 s on 16 vCPUs (Intel Xeon).", "r²SCAN+rVV10 single point with band energies (42 atoms, 75 k-points, bands at 43 k-points): 42 s on 16 vCPUs (Intel Xeon).", "Together these used 3.1 vCPU-hours."]}}